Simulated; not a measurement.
{"formula": "CaZnGa2Al", "space_group": "I-4m2", "property": "plasma frequency and Fermi velocity", "method": {"name": "r²SCAN", "program": "The DFT code and BoltzTraP2 26.3.1", "known_error": "In our tests on 28 metals, its plasma frequencies missed the measured ones by 13% in the median and were mostly too high, most of all in the magnets Fe and FeSn, at 1.7 and 2.6 times the measured."}, "notes": ["BoltzTraP2 interpolated the bands from 187 irreducible k-points. The sums over the Fermi surface are at 300 K, without spin–orbit coupling. The plasma frequency is Drude's, unscreened. All electrons are taken to have one mean free path λ, which isn't calculated. Correlations that make electrons heavier are left out."], "values": {"plasma_frequency_eV": 5.09, "rms_fermi_velocity_1e5_m_per_s": 10.2, "resistivity_times_mean_free_path_1e-16_ohm_m2": 20.0, "lowest_plasma_frequency_eV": 3.42, "highest_plasma_frequency_eV": 5.74, "resistivity_times_mean_free_path_along_best_axis_1e-16_ohm_m2": 16.0, "resistivity_times_mean_free_path_along_worst_axis_1e-16_ohm_m2": 39.8}, "structure": {"cell": {"a": 4.155, "c": 11.052}, "sites": [["Ca", "2a", 0, 0, 0], ["Zn", "2c", 0, 0.5, 0.25], ["Ga", "4e", 0, 0, 0.3884], ["Al", "2d", 0, 0.5, 0.75]], "relaxed_in": "r²SCAN", "starting_structure": "a calculated one from the Alexandria database"}, "ground_state": {"method": "r²SCAN", "program": "dft", "energy_above_hull_meV_per_atom": 0, "magnetic_order": "none"}, "notes_on_the_results": {"notes": ["The plasma frequency is 5.74 eV in the ab plane and 3.42 along c, with a root mean square of 5.09. On their own k-mesh, these sums have 0.18 states per eV and atom at the Fermi level.", "The resistivity times λ is 16.0 × 10⁻¹⁶ Ω m² in the ab plane and 39.8 along c, with a harmonic mean of 20.0."]}, "run_times": {"this_property": ["r²SCAN single point with band energies, 3 runs (5 atoms, 512 k-points): from 17 s (bands at 89 k-points) to 30 s (bands at 320 k-points) on 4 vCPUs (AMD EPYC), summing to 72 s.", "BoltzTraP2, band interpolation and Boltzmann transport, 2 runs (5 atoms, 3 bands): 9 s (89 irreducible k-points) and 10 s (187 irreducible k-points) on 4 vCPUs (Intel Xeon).", "Together these used 6.1 vCPU-minutes."]}}